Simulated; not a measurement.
{"formula": "FePd3", "space_group": "Imm2", "property": "optical response and colour of a metal", "method": {"name": "r²SCAN", "program": "dft", "known_error": "In our tests on 21 metals, its reflectance near 633 nm missed the measured one by 4 percentage points in the median, but by 19 to 28 in copper, TiN and AuAl₂, and in an earlier test by 38 in VN."}, "notes": ["The spectrum is that of independent particles, without local fields or spin–orbit coupling. The free electrons' damping isn't calculated, but taken as 0.1 eV. The transitions between bands are smeared by 0.1 eV, and their lifetimes, which would smooth peaks and dips, are left out.", "A reflectance is a flat surface's at normal incidence, and the colour is that of its mirror reflection in daylight. They and ε are means over polarisations. The film is free-standing and has that mean ε, and the sunlight is AM1.5G. The sphere is far smaller than the wavelength, and a value for a range is a mean over photon energy.", "These are the figures of the magnetic order that is given, and can change much with that order. The plasma energy and colour can be far off if the moments are false.", "The lowest plasmon is taken as the first energy at which ε₁ rises through zero with an ε₂ under 2, or under 5 if that zero is sharp. The strongest peak of energy loss can lie far higher.", "The remaining notes are on the crystal's structure and ground state.", "r²SCAN puts the magnetic metals Cr, Fe and Co too low in energy beside many of their compounds, so one that has been made can seem unstable, most of all where that element is among its competing phases.", "r²SCAN can give a metal moments that are too large, or that the real one lacks, and can choose the wrong order."], "caution": "The crystal's structure or ground state is in some doubt; see the notes after the results.", "values": {"unscreened_plasma_energy_of_free_electrons_eV": 5.45, "least_unscreened_plasma_energy_over_polarisations_eV": 4.79, "polarisation_of_plasmon_and_onset": "along a", "lowest_plasmon_eV": 7.96, "interband_onset_eV": null, "reflectance_percent": {"450 nm": 62, "550 nm": 63, "633 nm": 66, "650 nm": 66}, "permittivity_at_633_nm": {"ε1": -10, "ε2": 26}, "interband_ε2": {"0.5 eV": 69, "0.75 eV": 43, "1 eV": 38, "1.25 eV": 33, "1.5 eV": 32, "2 eV": 24, "3 eV": 13, "5 eV": 5.6}, "plasmonic_quality_−ε1/ε2_at_633_nm": 0.39, "colour_CIELAB": {"L*": 84, "a*": 1, "b*": 2, "C*": 2}, "sunlight_absorbed_by_an_opaque_piece_percent": 33, "daylight_through_a_10_nm_film_percent": 19, "width_of_hyperbolic_range_eV": 0.0, "absorption_of_a_small_sphere_in_water_um2_per_um3": {"400 to 700 nm": 14, "700 to 1350 nm": 4.1}, "mean_interband_ε2_from_800_to_2500_nm": 40}, "structure": {"cell": {"a": 2.819, "b": 8.86, "c": 4.639}, "sites": [["Fe", "2a", 0, 0, 0], ["Pd", "2b", 0, 0.5, 0.024], ["Pd", "4d", 0, 0.2651, 0.6254]], "relaxed_in": "r²SCAN", "starting_structure": "a calculated one from the Alexandria database"}, "ground_state": {"method": "r²SCAN", "program": "dft", "energy_above_hull_meV_per_atom": 57, "magnetic_order": "ferromagnetic"}, "notes_on_the_results": {"notes": ["The free electrons' plasma energy is 5.45 eV (6.1 along a, 4.8 along b and 5.3 along c). The plasmon is given for light polarised along a, where the crystal conducts best. With the transitions between bands, the lowest plasmon lies at 7.96 eV, where that polarisation's ε₁ rises through zero and ε₂, with the free electrons' part, is 1.5. By axis, the lowest plasmons are: 7.96 eV along a, 7.86 eV along b and 8.00 eV along c.", "For light polarised along a, the ε₂ of the transitions between bands is already over 1 at 0.3 eV, the lowest energy that is looked at, so no onset is given. A clear window, in which it stays under 1 just above the plasmon, is looked for only where the plasmon lies under 5 eV.", "The absorption of a small sphere of it in water has no strong, clear peak between 0.5 and 5 eV, but rises to 95 μm² per μm³ by 5 eV. The sphere's plasmon needs ε₁ near −3.5 and a small ε₂.", "From 7.87 eV to 8 eV, the highest that is looked at, ε₁ is negative for one polarisation and positive for another. But to count as hyperbolic it has to be larger in size than ε₂ in both, and no such range is 0.05 eV wide. Within that stretch it comes nearest at 7.94 eV, where ε is −0.03 + 1.5i along a, 0.09 + 1.7i along b and −0.08 + 1.7i along c.", "The remaining notes are on the crystal's structure and ground state.", "Another structure of this formula, one from the Materials Project in space group Pm-3m, lies 55 meV per atom below the crystal."]}, "run_times": {"this_property": ["r²SCAN single point with independent-particle optics (4 atoms, 3,645 k-points, 78 bands, k·p interpolation between the k-points, spin-polarised): 1.9 min on 16 vCPUs (AMD EPYC)."]}}